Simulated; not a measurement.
{"formula": "La2RhCuAs2O2", "space_group": "P-4m2", "property": "lattice thermal conductivity", "of": {"temperature_K": 300}, "method": {"name": "the phonons' Boltzmann equation with three-phonon, four-phonon and isotope scattering but none by electrons, and wave-like tunnelling between branches, on forces from r²SCAN", "program": "The DFT code, phono3py 4.13 and FourPhonon 1.3, with our own scripts for the force constants", "known_error": "In our test on six metals, against the lattice's part in published calculations that have the electrons' scattering, three came within 15% and three were about 2 to 4 times too high, and four carbides and nitrides that we checked for their high values were 4 to 9 times too high."}, "notes": ["The crystal is taken as perfectly ordered, and any mixing of its elements on one kind of site, as in a solid solution, would usually lower the conductivity, and greatly if their masses differ widely.", "The conductivity is a mean over directions, for the perfect lattice as it is at 0 K, whether or not that survives to this temperature.", "The force constants were fitted to the forces in 140 randomly displaced supercells, without the long-range forces of Born charges, which need a gap.", "In r²SCAN the crystal has no gap, or one of under 0.1 eV. Heat that electrons carry, which is most of a good metal's, is left out, and so is their scattering of phonons. In our test, InAs, InSb and black phosphorus, whose calculated gaps are under 0.1 eV, came within 13% of their measured conductivities. Cu, TiC and θ-TaN came within 15% of the lattice's part in published calculations that have that scattering, but W was 4 times as high. Al was about 2 to 3.5 times as high as published even without it. TiN, HfN, TaC and NbC, which were checked for their high values, were 4 to 9 times as high as published lattice parts.", "The strongest bonds set the cubic forces' share, which says little of a loosely held atom.", "The carriers' medians are weighted by the heat that each mode carries, and that of the free path needn't be the product of the other two. These medians follow whichever modes still carry the heat, so more scattering can raise them.", "The carriers' speed along a direction is only its part that way, and the figures that name no direction are of the mean.", "Branches are counted from the lowest at each wavevector.", "The phonons' mesh has 1,183 wavevectors, and a listed mode's share of the heat is that of all its equivalent wavevectors together. The modes nearest Γ also stand for the longer waves that the mesh misses, so their shares, and those of the lowest frequencies, depend on the mesh. The four-phonon rates are sampled at random, so the lifetime and share of a mode that is scattered mostly that way can be far off.", "Tunnelling between branches is in the conductivity, and is left out of the shares of the heat and of the medians.", "The heat capacity and the diffusivity too are the vibrations' alone.", "The supercells' electrons are smeared by 0.2 eV, which weakens any anomaly that comes from the Fermi surface.", "Wavevectors q are in the reciprocal axes of the conventional cell.", "The remaining notes are on the crystal's structure and ground state.", "r²SCAN binds monovalent Cu in oxides too weakly against divalent Cu and the metal, by about 0.1 eV for each Cu atom in our test against measurement. So it makes Cu₂O unstable against CuO and Cu, though the real one is stable."], "caution": "Some of these results are doubtful; see the notes after them.", "values": {"conductivity_W_per_m_K": 2.3, "conductivity_by_axis_W_per_m_K": {"a": 3.1, "b": 3.1, "c": 0.68}, "isotopically_pure_conductivity_W_per_m_K": 2.3, "conductivity_in_100_nm_grains_W_per_m_K": 2.0, "conductivity_by_axis_within_one_100_nm_grain_W_per_m_K": {"a": 2.8, "b": 2.8, "c": 0.45}, "frequency_below_which_heat_is_carried_in_100_nm_grains_cm-1": {"50%": 114, "90%": 379}, "percent_of_heat_by_the_lowest_three_branches_in_100_nm_grains": 24, "lattice_thermal_diffusivity_mm2_per_s": 1.1, "isochoric_heat_capacity_MJ_per_m3_K": 2.08, "heat_carriers": {"median_free_path_nm": 5.2, "median_speed_km_per_s": 2.2, "median_lifetime_ps": 2.3, "percent_of_heat_capacity_that_carries_half_the_heat": 6.6}, "heat_carriers_along_the_best_direction": {"median_speed_km_per_s": 1.7, "median_lifetime_ps": 1.8, "percent_of_heat_capacity_that_carries_half_the_heat": 4.6}, "heat_carriers_along_the_worst_direction": {"median_speed_km_per_s": 1.9, "median_lifetime_ps": 13, "percent_of_heat_capacity_that_carries_half_the_heat": 0.08}, "frequency_below_which_heat_is_carried_cm-1": {"50%": 97, "90%": 373}, "percent_of_heat_by_frequency_cm-1": {"0 to 50": 29, "50 to 100": 22, "100 to 150": 8, "150 to 200": 4, "200 to 250": 1, "250 to 300": 3, "300 to 350": 18, "350 to 400": 9, "400 to 450": 5, "over 450": 2}, "percent_of_heat_by_branch": {"1": 7, "2": 11, "3": 13, "4": 2, "5": 6, "6": 5, "7 to 24": 56}, "modes_that_carry_the_most_heat": [{"branch": 3, "at": "q = (1/13, 0, 0)", "equivalent_wavevectors": 4, "frequency_cm-1": 30, "speed_km_per_s": 4.6, "lifetime_ps": 32, "percent_of_heat": 5.7}, {"branch": 3, "at": "q = (0, 0, 1/7)", "equivalent_wavevectors": 2, "frequency_cm-1": 21, "speed_km_per_s": 3.7, "lifetime_ps": 56, "percent_of_heat": 2.8}, {"branch": 2, "at": "q = (1/13, 1/13, 0)", "equivalent_wavevectors": 4, "frequency_cm-1": 23, "speed_km_per_s": 2.5, "lifetime_ps": 36, "percent_of_heat": 1.7}, {"branch": 3, "at": "q = (1/13, 0, 1/7)", "equivalent_wavevectors": 8, "frequency_cm-1": 36, "speed_km_per_s": 4.1, "lifetime_ps": 6.5, "percent_of_heat": 1.5}, {"branch": 1, "at": "q = (1/13, 0, 1/7)", "equivalent_wavevectors": 8, "frequency_cm-1": 17, "speed_km_per_s": 2.0, "lifetime_ps": 23, "percent_of_heat": 1.3}, {"branch": 2, "at": "q = (1/13, 1/13, 1/7)", "equivalent_wavevectors": 8, "frequency_cm-1": 26, "speed_km_per_s": 2.5, "lifetime_ps": 15, "percent_of_heat": 1.2}, {"branch": 2, "at": "q = (2/13, 1/13, 1/7)", "equivalent_wavevectors": 16, "frequency_cm-1": 37, "speed_km_per_s": 2.3, "lifetime_ps": 10.0, "percent_of_heat": 1.1}, {"branch": 3, "at": "q = (1/13, 1/13, 0)", "equivalent_wavevectors": 4, "frequency_cm-1": 40, "speed_km_per_s": 4.0, "lifetime_ps": 8.0, "percent_of_heat": 0.9}], "heat_capacity_weighted_anharmonic_linewidth_percent_of_frequency": 4.7, "that_linewidth_without_four_phonon_scattering_percent": 3.0, "cubic_forces_at_classical_thermal_displacements_percent_of_harmonic": 20, "four_phonon_percent_of_heat_carrying_phonons_scattering": 19, "tunnelling_percent_of_conductivity": 6}, "structure": {"cell": {"a": 4.149, "c": 8.467}, "sites": [["La", "2g", 0, 0.5, 0.3595], ["Rh", "1a", 0, 0, 0], ["Cu", "1b", 0.5, 0.5, 0], ["As", "2g", 0, 0.5, 0.851], ["O", "1c", 0.5, 0.5, 0.5], ["O", "1d", 0, 0, 0.5]], "relaxed_in": "r²SCAN", "starting_structure": "a calculated one from the Open Quantum Materials Database"}, "ground_state": {"method": "r²SCAN", "program": "dft", "energy_above_hull_meV_per_atom": 27, "magnetic_order": "none"}, "notes_on_the_results": {"notes": ["The conductivity would be 35% higher without four-phonon scattering, and 3% lower in the relaxation-time approximation.", "Our own correction for the longest sound waves, which phono3py's mesh samples poorly, gives 7% of the conductivity.", "The grains' walls are taken to scatter every phonon. The conductivity in grains includes 0.13 W/(m K) of tunnelling, which was calculated again with the walls' scattering added to the modes' widths. The values by axis within one grain include tunnelling.", "Tunnelling isn't calculated again for the mean values without four-phonon scattering and with one isotope of each element, but is held at 0.13 W/(m K).", "By the fitted force constants, the lowest optical mode at Γ is 61 cm⁻¹, moving the atoms mostly perpendicular to c, with 42% of its kinetic energy on Cu, 41% on As and 12% on Rh; and the lowest mode of the waves that double the cell, at X, is 38 cm⁻¹, moving the atoms mostly perpendicular to c, with 65% of its kinetic energy on Rh and 35% on As. Under 40 cm⁻¹ the fit can be off by tens of cm⁻¹, and can hide a weak instability. A mode can be low because its atoms are heavy, so these shares needn't show which atom is held most loosely.", "At 300 K its phonons are strongly damped. Heat then also shifts their frequencies, which is left out, and can change the value by a third or more.", "A separate calculation of its harmonic spectrum, by frozen waves, found no imaginary mode at its own wavevectors."]}, "run_times": {"this_property": ["Drawing of randomly displaced supercells: 1 s on 4 vCPUs (AMD EPYC).", "r²SCAN single point, 144 runs: from 14 s (24 atoms, 36 k-points) to 84 s (40 atoms, 4×4×4 k-mesh) on 16 vCPUs (Intel Xeon), summing to 1.7 h.", "phono3py and FourPhonon, phonon Boltzmann transport with three-phonon scattering and randomly sampled four-phonon processes, after a fit of force constants to given forces (8 atoms, 1,183 three-phonon q-points): 2.4 min on 16 vCPUs (AMD EPYC).", "Together these used 28 vCPU-hours."]}}